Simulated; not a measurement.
{"formula": "V2RhC", "space_group": "P6_3/mmc", "property": "vacancy", "of": {"defect": "V vacancy", "charge": 0}, "method": {"name": "r²SCAN supercell, relaxed in a fixed cell", "program": "dft", "known_error": "In 25 pure metals the vacancy's energy was 0.3 eV from the measured one on average and up to 1.1 eV off; no alloy or metallic compound was checked, and of magnetic compounds only two oxides, whose O vacancies were 0.3 and 0.9 eV too high."}, "notes": ["It is in a supercell of 96 atoms that repeats every 9.9 Å.", "In the compound the chemical potential of V is at most its element's, and wherever it is lower, the vacancy costs less by as much."], "structure": {"cell": {"a": 2.854, "c": 12.879}, "sites": [["V", "4f", "1/3", "2/3", 0.5881], ["Rh", "2c", "1/3", "2/3", 0.25], ["C", "2a", 0, 0, 0]], "relaxed_in": "r²SCAN", "starting_structure": "a calculated one, made by putting other elements into a structure from the Materials Project or the Crystallography Open Database and relaxing it with the learned potential PET-OMat"}, "values": {"formation_energy_with_its_atom_put_in_its_element_eV": 3.77, "the_same_with_no_atom_moved_eV": 4.01, "element_as": "bcc V (space group Im-3m)", "change_of_net_moment_muB": 0.0}, "ground_state": {"method": "r²SCAN", "program": "dft", "energy_above_hull_meV_per_atom": 14, "magnetic_order": "none"}, "notes_on_the_results": {"notes": ["Relaxing moves the nearest atoms: 3 C by under 0.01 Å.", "A learned potential (PET-OMat) gave DFT its first guess, and found no other low minimum by pushing the atoms around this vacancy."]}, "run_times": {"this_property": ["The learned potential PET-OMat, relaxations of a supercell with a vacancy (95 atoms, 1 defect position): 45 s on 16 vCPUs (AMD EPYC).", "r²SCAN relaxation in a fixed cell, 2 runs (3×3×3 k-mesh, 4 steps): 1.9 min (95 atoms) and 1.9 min (96 atoms) on 16 vCPUs (Intel Xeon).", "r²SCAN single point, 4 runs (95 atoms): from 36 s (3×3×3 k-mesh) to 2.6 min (3×3×3 k-mesh, spin-polarised) on 16 vCPUs, summing to 6.7 min.", "r²SCAN single point, 2 runs (8 atoms): 3 s (324 k-points) and 16 s (2,160 k-points) on 4 vCPUs (Intel Xeon 6975P-C).", "Together these used 3.0 vCPU-hours.", "Its runs, timed or not, include those on the perfect crystal, but not any shared ones behind its element's energy."]}}